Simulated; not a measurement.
{"formula": "MnCl2·2H2O", "space_group": "C2/m", "property": "band gap", "method": {"name": "HSE06, without phonons or spin–orbit coupling", "program": "dft", "known_error": "We have no test on such salts of divalent manganese, and in our tests on ten ionic halides without moments, to which it gave 4 to 6 eV, HSE06 was 1.1 to 2.6 eV narrower than the measured band gap."}, "notes": ["Whether the gap is direct is judged in the zone of the magnetic cell, which is twice as large as the crystal's primitive cell and folds its bands.", "Excitations within a partly filled d shell can absorb light far below this gap.", "The remaining notes are on the crystal's structure and ground state.", "r²SCAN+U+rVV10 can choose the wrong magnetic order, or give one to a crystal that really has none."], "values": {"band_gap_eV": 5.37, "gap_type": "direct", "least_direct_gap_eV": 5.37, "sizes_of_the_largest_moments_within_atomic_spheres_μB": {"Mn": 4.22}}, "structure": {"cell": {"a": 7.232, "b": 8.659, "c": 3.666, "beta": 97.5}, "sites": [["Mn", "2a", 0, 0, 0], ["O", "4g", 0, 0.2457, 0], ["H", "8j", 0.0825, 0.3126, 0.1608], ["Cl", "4i", 0.2478, 0, 0.5517]], "relaxed_in": "r²SCAN+U+rVV10 (U = 1.7 eV on Mn)", "starting_structure": "a measured one from the Crystallography Open Database"}, "ground_state": {"method": "r²SCAN+U+rVV10", "program": "dft", "energy_above_hull_meV_per_atom": 0, "band_gap_eV": 4.53, "magnetic_order": "antiferromagnetic"}, "run_times": {"this_property": ["HSE06 single point with band energies (18 atoms, 30 k-points, bands at 5 k-points, spin-polarised): 31 s on 16 vCPUs (AMD EPYC)."]}}